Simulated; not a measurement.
{"formula": "Ni7ZnP2", "space_group": "I4/mmm", "property": "relaxed structure and formation energy", "method": {"name": "r²SCAN", "program": "dft", "known_error": "On compounds other than oxides and halides in our tests, it missed measured formation enthalpies by 0.06 eV per atom and volumes by 1.6% on average. Its competing phases and elements may have used any of our builds. Put on one zero, their energies agreed within 0.13 meV per atom in nine of ten, but about one magnetic run in fifty ended in another state."}, "notes": ["A learned potential took the relaxation's first steps, and DFT finished it. No distortion of lower symmetry was looked for, except any that an order of spins or orbitals brings, so the crystal may be unstable against one.", "The hull is built from a list of measured and predicted phases of these elements, in the same method. Most of those were relaxed by a learned potential and then loosely by DFT, which in a few left the potential's cell as it was.", "In our tests the cohesive energies of 22 transition metals missed by 0.4 eV per atom on average, and a compound carries its elements' errors in proportion.", "The states at the Fermi level are averaged over about 0.1 eV.", "A label such as Ni1 counts that element's sites, in the structure's order.", "The formation energy is relative to ferromagnetic fcc Ni, hcp Zn and black P (measured enthalpies usually start from red P or else from white P, which lies higher).", "Our list of phases has no other structure of this formula, so none was compared."], "structure": {"cell": {"a": 3.606, "c": 17.512}, "sites": [["Ni", "2a", 0, 0, 0], ["Ni", "4d", 0, 0.5, 0.25], ["Ni", "8g", 0, 0.5, 0.101], ["Zn", "2b", 0, 0, 0.5], ["P", "4e", 0, 0, 0.1714]], "relaxed_in": "r²SCAN", "before_relaxation": {"source": "a calculated one from the Alexandria database", "space_group": "I4/mmm", "cell": {"a": 3.644, "c": 17.734}, "sites": [["Ni", "2a", 0, 0, 0], ["Ni", "4d", 0, 0.5, 0.25], ["Ni", "8g", 0, 0.5, 0.1017], ["Zn", "2b", 0, 0, 0.5], ["P", "4e", 0, 0, 0.1718]]}}, "values": {"formation_energy_eV_per_atom": -0.393, "energy_above_hull_meV_per_atom": 21, "cohesive_energy_eV_per_atom": 4.47, "band_gap_eV": 0.0, "states_at_fermi_level_per_eV_per_atom": 0.5, "unenhanced_sommerfeld_coefficient_mJ_per_K2_per_mol_of_atoms": 1.18, "density_g_per_cm3": 7.85, "volume_Å3_per_atom": 11.38, "magnetic_order": "none", "dimensions_of_bonding": 3, "is_polar": false, "nearest_neighbours_Å": {"Ni–P": 2.18, "Ni–Ni": 2.53, "Ni–Zn": 2.53}, "neighbours": {"Ni1": "8 Ni at 2.53 Å and 4 Zn at 2.55 Å [cuboctahedron]", "Ni2": "4 P at 2.27 Å and 6 Ni (4 at 2.55 and 2 at 2.61 Å) [NiP₄ tetrahedron, angles 105 to 112°]", "Ni3": "2 P at 2.18 Å (111° apart), 7 Ni (2 at 2.53, 4 at 2.55 and 1 at 2.61 Å) and 2 Zn at 2.53 Å", "Zn": "12 Ni (8 at 2.53 and 4 at 2.55 Å) [cuboctahedron]", "P": "8 Ni (4 at 2.18 and 4 at 2.27 Å) [PNi₈ cube]"}, "shortest_distances_of_other_pairs_Å": {"Zn–Zn": 3.61}, "lowest_mixture_of_other_formulas": [{"formula": "Ni10ZnP3", "space_group": "P-3m1", "share_of_atoms": 0.933, "formation_energy_eV_per_atom": -0.425, "structure_is_from": "the Materials Project"}, {"formula": "NiZn", "space_group": "P4/mmm", "share_of_atoms": 0.067, "formation_energy_eV_per_atom": -0.254, "structure_is_from": "the Materials Project"}], "energy_above_that_mixture_meV_per_atom": 21}, "notes_on_the_results": {"notes": ["Through its 4 P, Ni2 shares edges with 6 Ni, and corners with 16 Ni (Ni–P–Ni 105 to 177°). Through its 2 P, Ni3 shares an edge with 1 Ni, and corners with 12 Ni (Ni–P–Ni 71 to 177°). That count leaves out Zn.", "The relaxed crystal is itself among the listed phases, one from Alexandria.", "No lower state came from starting with parallel spins."]}, "run_times": {"relaxation_and_ground_state": ["The learned potential PET-OMat, first guess at the structure, which DFT may not use (10 atoms): 13 s on 4 vCPUs (AMD EPYC).", "r²SCAN single point, 4 runs (10 atoms): from 7 s (288 k-points, light settings) to 23 s (800 k-points) on 4 vCPUs (Intel Xeon), summing to 51 s.", "r²SCAN single point (10 atoms, 288 k-points, spin-polarised, light settings): 3 s on one H100 GPU.", "r²SCAN relaxation (10 atoms, 400 k-points, 6 steps): 15 s on 4 vCPUs (Intel Xeon 6975P-C).", "r²SCAN single point with band energies (10 atoms, 512 k-points, bands at 184 k-points): 12 s on 16 vCPUs (Intel Xeon).", "Together these used 8.5 vCPU-minutes and 3 s of an H100."]}}